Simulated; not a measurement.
{"formula": "Ag6Au5Bi", "space_group": "Cmmm", "property": "Mössbauer parameters", "of": {"nucleus": "197Au"}, "method": {"name": "r²SCAN", "program": "dft", "known_error": "Those of linear gold(I) were 11 to 38% too small, and those of square-planar gold(III) up to 1.9 mm/s off, most of all where the measured one is near zero."}, "notes": ["Spin–orbit coupling is left out, which can move the gradients at and beside Au and Bi. In our tests it moved some heavy elements' by next to nothing, and Bi's in Bi₂Se₃ by over half."], "caution": "Some of these results are doubtful; see the notes after them.", "structure": {"cell": {"a": 4.12, "b": 12.582, "c": 8.511}, "sites": [["Ag", "4k", 0, 0, 0.2341], ["Ag", "8n", 0, 0.3302, 0.2411], ["Au", "2b", 0.5, 0, 0], ["Au", "4i", 0, 0.1672, 0], ["Au", "4j", 0, 0.1735, 0.5], ["Bi", "2c", 0.5, 0, 0.5]], "relaxed_in": "r²SCAN", "starting_structure": "a calculated one from the Alexandria database"}, "values": {"sites": {"Au1": {"isomer_shift_mm_per_s": null, "quadrupole_splitting_mm_per_s": 0.73, "Vzz_1e21_V_per_m2": 6.86, "asymmetry": 0.2, "Vzz_axis": "along c"}, "Au2": {"isomer_shift_mm_per_s": null, "quadrupole_splitting_mm_per_s": 0.4, "Vzz_1e21_V_per_m2": 3.72, "asymmetry": 0.36, "Vzz_axis": "along c"}, "Au3": {"isomer_shift_mm_per_s": null, "quadrupole_splitting_mm_per_s": -0.15}}}, "ground_state": {"method": "r²SCAN", "program": "dft", "energy_above_hull_meV_per_atom": 51, "magnetic_order": "none"}, "notes_on_the_results": {"notes": ["The parameters are for atoms at rest. Velocities are for the γ ray of 77.3 keV. The splitting has the sign of eQVzz, for the ground level's tabulated quadrupole moment Q of +547 mb (Stone, IAEA, INDC(NDS)-0833, 2021). A site's number counts its element's sites in the structure's order.", "At Au1 the isomer shift comes out as +0.58 mm/s.", "At Au1, a coarser mesh of k-points changes the quadrupole splitting by 0.09 mm/s.", "At Au2 the isomer shift comes out as +0.53 mm/s.", "At Au2, a coarser mesh of k-points changes the quadrupole splitting by 0.04 mm/s.", "At Au3 the isomer shift comes out as +1.27 mm/s.", "At Au3, a coarser mesh of k-points changes the quadrupole splitting by 0.12 mm/s.", "So its gradient, in 10²¹ V/m², isn't given as a value: Vzz = −1.24 along a and η = 0.94.", "By Löwdin's projections in the DFT code, Au1's d orbitals hold 9.80 electrons, and dxy + dx²−y² − (dxz + dyz)/2 − dz² is −0.01, with z along the axis of Vzz; Au2's d orbitals hold 9.79 electrons, and dxy + dx²−y² − (dxz + dyz)/2 − dz² is −0.01, with z along the axis of Vzz; Au3's d orbitals hold 9.77 electrons, and dxy + dx²−y² − (dxz + dyz)/2 − dz² is +0.02, with z along the axis of Vzz. These counts move charge from anions to cations, so they compare only between sites with like neighbours, and to about 0.03 electron. A positive imbalance makes Vzz more positive, but uneven p orbitals, which aren't counted, often outweigh it.", "The isomer shift is against a source in Pt, from the density at the nucleus by a straight line that is fitted to the measured shifts of 12 sites. It misses those by nearly a fifth of their range, so the shift isn't given as a value."]}, "run_times": {"this_property": ["r²SCAN single point with electric field gradients (12 atoms, 864 k-points): 2.2 min on 4 vCPUs (Intel Xeon).", "r²SCAN single point with electric field gradients on a coarser k-mesh as a check (12 atoms, 400 k-points): 33 s on 4 vCPUs (Intel Xeon).", "r²SCAN single point (12 atoms, 384 k-points): 60 s on 4 vCPUs (AMD EPYC).", "Together these used 15 vCPU-minutes."]}}